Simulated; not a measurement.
{"reaction": "[Zn(C₂H₈N₂)₂(H₂O)₂]²⁺ + C₂H₈N₂ ⇌ [Zn(C₂H₈N₂)₃]²⁺ + 2 H₂O", "what": "Binding of C₂H₈N₂, to give Zn(II) with 3 × ethylenediamine, at a net charge of +2", "ligand": {"name": "ethylenediamine", "as_a_neutral_molecule": "C₂H₈N₂", "SMILES_without_its_movable_protons,_and_with_its_donors_numbered": "[NH2:1]CC[NH2:2]"}, "about": "An equilibrium in water at 25 °C and infinite dilution, of the sort that decides what wet etches, cleans and polishes dissolve and keep in solution. A complex here has one central atom, and is given in its lowest form found, with whatever number of bound waters that has. Ions and ligands are crossed to fill series, so many of these species would really precipitate, polymerise or react further, or form too slowly to be seen, and none of that is considered.", "series": ["Binding of C₂H₈N₂, to give M(II) with 3 × ethylenediamine, at a net charge of +2", "Binding of L, with a charge of 0, to give Zn(II) with 3 × L, at a net charge of +2", "Binding of C₂H₈N₂, to give Zn(II) with n × ethylenediamine, at a net charge of +2"], "method": {"solvent": "There are two models of the water, both inside a continuum. The fuller one gives each solute 12 explicit outer waters, beyond any that are bound to its centre. The other has no outer waters. The continuum has no hydrogen bonds, and hydrates small or highly charged ions too weakly, so without outer waters a reaction that neutralises charge is often too favourable by many powers of ten.", "structures": "The learned potential OrbMol-v2, with a cheap continuum and corrections from DFT, searched the number of bound waters, the donors, the protons' places, the shape and the conformation. The lowest forms were then relaxed in B3LYP-D4 by PySCF, in C-PCM water with SMD's radii, with def2-SVP on H to F, def2-TZVP on heavier atoms (less the main groups' f functions), and diffuse functions on N, chalcogens and halogens. They were ranked by their free energy in ωB97M-V, the main method, less 8 kJ/mol for each bound water, which is our estimate of its gain from outer waters. The lowest was given outer waters, as were any close second and any likely form with one or two more bound waters, which may last only among outer ones. The lowest of those was then taken, by that method and the potential's vibrations, or by DFT's own where those were in doubt. It's used in every method. The model with no outer waters uses the form from which that cluster was begun, which needn't be its own lowest. Except under its clusters, a species is described below as it is with no outer waters.", "outer_waters": "The learned potential searched about 250 arrangements of the outer waters on that form, and B3LYP-D4 relaxed the whole of the likeliest cluster in which the solute keeps its protons and ligands. Its vibrations are from one-sided differences of DFT's forces, less the potential's estimate of their anharmonic error. A solute X has the chemical potential of X(H₂O)₁₂, less that of (H₂O)₁₂ at a twelfth of the liquid's concentration. One minimum so stands for the liquid's many arrangements. Bound waters may come off as it relaxes, which leaves more than 12 outer ones, and those further ones are subtracted at water's own chemical potential. The solute's conformation isn't searched again among the waters, so it may keep an inner hydrogen bond that they would really open. A free ligand, or an ion with only water's ligands, usually has the mean of two or three independent searches. Any CCSD(T) value with outer waters is ωB97M-V's, plus what CCSD(T) changes in the reaction without them, in which each proton is for this counted as H₃O⁺ less H₂O. There is none if a species has another form among the waters.", "free_energies": "All methods share the terms for nuclear motion: a rigid rotor with B3LYP-D4's unscaled harmonic vibrations, from differences of its forces, with Grimme's free-rotor entropy for modes under about 100 cm⁻¹. Small imaginary wavenumbers, which waters' nearly free turns often give, count as real. The terms include the spin's multiplicity and the symmetry number, which for a complex and its clusters is that of its donors on the nearest ideal polyhedron, halved if it's chiral and its ligand isn't. A linear complex has the whole molecule's, if that is larger. Other forms, conformers and orbital degeneracy aren't counted. Solutes are at 1 mol/L, and water is the pure liquid.", "energies": "Final energies are single points by PySCF, in the def2-TZVPD basis with density fitting, in SMD's continuum of water at 25 °C, with SMD18's radii for Br and I and at least 2 Å for each metal. Elements past Kr have def2's scalar-relativistic core potentials, and there is no other relativity, no spin–orbit coupling and no counterpoise correction. The second continuum is C-PCM, with 1.2 times the van der Waals radii (1.32 Å for H, and at least 2.4 Å for metals) and no surface tensions. The values in a vacuum are on the same structures. There most ions with two or more negative charges don't bind their last electrons, which only the basis holds in.", "water": "With outer waters, a water molecule's chemical potential is the step from (H₂O)₁₂ to (H₂O)₁₃, by the means of about 16 searches of each. Without them, it's that of one molecule in the continuum, at 55.34 mol/L.", "properties": "Charges, spins and Wiberg's bond orders are of ωB97M-V's orbitals in SMD, in intrinsic atomic orbitals that are built on the free atoms' Hartree–Fock orbitals. The frontier levels are that calculation's too, where the lowest empty one is often a diffuse state, and the dipole is about the centre of mass.", "tests": "Of 464 species that were searched again with twice the starts, 13 came out over 14 kJ/mol lower with outer waters, which is 2.5 powers of ten in a constant, and 13 as much higher. The largest fall was 25 kJ/mol. Of 925 searches of outer waters on ions that had several, 1 ended over 25 kJ/mol above their middle one, or the lower of two. Such a stray is left out, but wouldn't be noticed in a complex with a ligand, which nearly always has only one. In 189 reactions with no outer waters, ωB97M-V/def2-QZVPPD was 2.9 kJ/mol from the main method on average (4.2% of their free energies' mean size). In 189 reactions with no outer waters, ωB97M-V by Psi4 was 0.9 kJ/mol from the main method on average (1.3% of their free energies' mean size).", "runs": "The runs below include those on rival forms, whose warnings needn't apply to the forms that are used."}, "doubts": ["Some of these results are doubtful; see the notes after them."], "results": [{"model": "with 12 outer waters", "equation": "[Zn(C₂H₈N₂)₂(H₂O)₂]²⁺ + C₂H₈N₂ ⇌ [Zn(C₂H₈N₂)₃]²⁺ + 2 H₂O", "known_error": "Against 553 binding constants that were measured, or follow from measured constants, ωB97M-V's values with 12 outer waters were 2.5 powers of ten off on average (50% of their mean size), with a mean error of +1.8. The other methods' average misses were: PBE0-D3(BJ) 3.3, r²SCAN-D4 2.9, CCSD(T) 2.5 (on 131). Between like-charged cases that differ only in the ion or the ligand, the 2741 changes were off by 67% of their measured mean size, and 92% of the 1754 of a power of ten or more had the right sign. Within one oxidation state, the 2708 changes were off by 67% of their measured mean size, and 92% of the 1736 of a power of ten or more had the right sign. The check of ωB97M-V, whose marks were 2 powers of ten, 50% and 85%, was missed. For the 172 with a ligand that we class, like this one, as binding by two donors, the mean error was +2.3, with a standard deviation of 1.8. For the 78 with this case's charges, the mean error was +2.4, with a standard deviation of 1.8. For the 45 with this ion, the mean error was +2.7, with a standard deviation of 2.1. For the 21 with this ligand, the mean error was +2.8, with a standard deviation of 1.6.", "scatter": "Independent searches of one solute's outer waters scatter by about 6 kJ/mol, which here is a standard deviation of about 1.5 in the value.", "log₁₀ K of binding": {"ωB97M-V": 3.3, "PBE0-D3(BJ)": 3.7, "r²SCAN-D4": 2.0}, "agreement": "The 3 methods agree in sign, and span 1.7, or 52% of ωB97M-V's value. They share the structures and the model of the water, whose errors aren't in that spread."}, {"model": "with no outer waters", "equation": "[Zn(C₂H₈N₂)₂(H₂O)₂]²⁺ + C₂H₈N₂ ⇌ [Zn(C₂H₈N₂)₃]²⁺ + 2 H₂O", "known_error": "Against 553 binding constants that were measured, or follow from measured constants, ωB97M-V's values with no outer waters were 9.3 powers of ten off on average (185% of their mean size), with a mean error of +9.3. The other methods' average misses were: PBE0-D3(BJ) 10.0, r²SCAN-D4 10.1, LC-ωPBE-D3(BJ) 10.4, CCSD(T) 9.1 (on 188). Between like-charged cases that differ only in the ion or the ligand, the 2741 changes were off by 121% of their measured mean size, and 93% of the 1754 of a power of ten or more had the right sign. Within one oxidation state, the 2708 changes were off by 120% of their measured mean size, and 93% of the 1736 of a power of ten or more had the right sign. The check of ωB97M-V, whose marks were 2 powers of ten, 50% and 85%, was missed. For the 172 with a ligand that we class, like this one, as binding by two donors, the mean error was +9.8, with a standard deviation of 4.6. For the 78 with this case's charges, the mean error was +4.3, with a standard deviation of 3.5. For the 45 with this ion, the mean error was +8.0, with a standard deviation of 5.3. For the 21 with this ligand, the mean error was +5.5, with a standard deviation of 1.2.", "log₁₀ K of binding": {"ωB97M-V": 7.7, "PBE0-D3(BJ)": 8.6, "r²SCAN-D4": 7.4, "LC-ωPBE-D3(BJ)": 9.7}, "agreement": "The 4 methods agree in sign, and span 2.3, or 30% of ωB97M-V's value. They share the structures and the model of the water, whose errors aren't in that spread.", "in_another_continuum": {"ωB97M-V in C-PCM": 9.6}}], "free_energy's_parts_kJ_per_mol": {"ωB97M-V energy in a vacuum": -74.9, "ωB97M-V SMD solvation": 29.6, "B3LYP-D4 nuclear motion, with spin and symmetry": 1.3, "total with no outer waters": -43.9, "ωB97M-V change to the model with outer waters": 25.1, "total with 12 outer waters": -18.9}, "species": [{"species": "[Zn(C₂H₈N₂)₂(H₂O)₂]²⁺", "spin": "singlet", "coordination_number": 6, "shape": "octahedral", "opposite_each_other": ["H₂O and amine N of C₂H₈N₂", "H₂O and amine N of C₂H₈N₂", "amine N of C₂H₈N₂ and amine N of C₂H₈N₂"], "bonds_to_the_centre": [{"donor": "amine N of C₂H₈N₂", "B3LYP-D4_lengths_Å": [2.137, 2.14, 2.163, 2.166], "ωB97M-V_bond_orders": [0.15, 0.15, 0.13, 0.13]}, {"donor": "H₂O", "B3LYP-D4_lengths_Å": [2.286, 2.291], "ωB97M-V_bond_orders": [0.07, 0.07]}], "ωB97M-V_charges_e": {"Zn": 1.51, "C₂H₈N₂, on average": 0.19, "H₂O, on average": 0.05}, "most_positive_proton": {"on": "O", "ωB97M-V_charge_e": 0.425, "B3LYP-D4_bond_length_Å": 0.97}, "ωB97M-V_levels_eV": {"highest filled": -9.863, "lowest empty": 0.597}, "ωB97M-V_dipole_D": 2.47, "ωB97M-V_SMD_solvation_energy_kJ_per_mol": -780.4, "B3LYP-D4_zero_point_energy_kJ_per_mol": 728.9, "symmetry_number": 1.0, "searched": {"relaxations by the learned potential": 264, "constitutions ranked by DFT": 18, "forms that DFT began to relax": 9}, "other_forms": [{"form": "[Zn(C₂H₈N₂)₂(H₂O)]²⁺", "spin": "singlet", "shape": "trigonal bipyramidal", "donors": {"amine N of C₂H₈N₂": 4, "H₂O": 1}, "free_energy_above_it_with_no_outer_waters_kJ_per_mol": {"ωB97M-V": -2.9, "PBE0-D3(BJ)": -6.7, "r²SCAN-D4": -2.3, "LC-ωPBE-D3(BJ)": -8.4}}, {"form": "[Zn(C₂H₈N₂)₂]²⁺", "spin": "singlet", "shape": "tetrahedral", "donors": {"amine N of C₂H₈N₂": 4}, "free_energy_above_it_with_no_outer_waters_kJ_per_mol": {"ωB97M-V": -8.8, "PBE0-D3(BJ)": -14.8, "r²SCAN-D4": -6.5, "LC-ωPBE-D3(BJ)": -21.1}}], "forms_compared_with_outer_waters": {"about": "Each is from its own search, and as DFT left it. Their free energies are by ωB97M-V and the learned potential's vibrations, and are unsure by about 10 kJ/mol. ", "forms": [{"form": "[Zn(C₂H₈N₂)₂(H₂O)₂]²⁺", "spin": "singlet", "shape": "octahedral", "donors": {"amine N of C₂H₈N₂": 4, "H₂O": 2}, "free_energy_kJ_per_mol": 0}, {"form": "[Zn(C₂H₈N₂)₂]²⁺", "spin": "singlet", "shape": "tetrahedral", "donors": {"amine N of C₂H₈N₂": 4}, "free_energy_kJ_per_mol": 21}]}, "its_clusters_with_outer_waters": [{"hydrogen_bonds_given_to_the_outer_waters": 7, "hydrogen_bonds_taken_from_them": 2, "ωB97M-V_charge_on_them_e": 0.26, "B3LYP-D4_bonds_to_the_centre_Å": {"amine N of C₂H₈N₂": [2.143, 2.168, 2.169, 2.173], "H₂O": [2.23, 2.277]}, "ωB97M-V_chemical_potential_less_that_with_no_outer_waters_kJ_per_mol": -7.7}]}, {"species": "C₂H₈N₂", "spin": "singlet", "most_positive_proton": {"on": "N", "ωB97M-V_charge_e": 0.289, "B3LYP-D4_bond_length_Å": 1.022}, "ωB97M-V_most_negative_donor's_charge_e": -0.72, "ωB97M-V_levels_eV": {"highest filled": -8.885, "lowest empty": 1.43}, "ωB97M-V_dipole_D": 0.48, "ωB97M-V_SMD_solvation_energy_kJ_per_mol": -39.3, "B3LYP-D4_zero_point_energy_kJ_per_mol": 288.7, "symmetry_number": 2, "searched": {"relaxations by the learned potential": 132, "constitutions ranked by DFT": 1, "forms that DFT began to relax": 5}, "its_clusters_with_outer_waters": [{"hydrogen_bonds_given_to_the_outer_waters": 0, "hydrogen_bonds_taken_from_them": 2, "ωB97M-V_charge_on_them_e": -0.24, "ωB97M-V_chemical_potential_less_that_with_no_outer_waters_kJ_per_mol": 13.5}, {"hydrogen_bonds_given_to_the_outer_waters": 1, "hydrogen_bonds_taken_from_them": 2, "ωB97M-V_charge_on_them_e": -0.2, "ωB97M-V_chemical_potential_less_that_with_no_outer_waters_kJ_per_mol": 15.6}, {"hydrogen_bonds_given_to_the_outer_waters": 1, "hydrogen_bonds_taken_from_them": 2, "ωB97M-V_charge_on_them_e": -0.24, "ωB97M-V_chemical_potential_less_that_with_no_outer_waters_kJ_per_mol": 13.2}]}, {"species": "[Zn(C₂H₈N₂)₃]²⁺", "spin": "singlet", "coordination_number": 6, "shape": "octahedral", "bonds_to_the_centre": [{"donor": "amine N of C₂H₈N₂", "B3LYP-D4_lengths_Å": [2.21, 2.21, 2.211, 2.212, 2.212, 2.213], "ωB97M-V_bond_orders": [0.12, 0.12, 0.12, 0.12, 0.12, 0.12]}], "ωB97M-V_charges_e": {"Zn": 1.5, "C₂H₈N₂, on average": 0.17}, "most_positive_proton": {"on": "N", "ωB97M-V_charge_e": 0.322, "B3LYP-D4_bond_length_Å": 1.021}, "ωB97M-V_levels_eV": {"highest filled": -9.403, "lowest empty": 0.669}, "ωB97M-V_dipole_D": 0.01, "ωB97M-V_SMD_solvation_energy_kJ_per_mol": -728.4, "B3LYP-D4_zero_point_energy_kJ_per_mol": 899.8, "symmetry_number": 3.0, "searched": {"relaxations by the learned potential": 308, "constitutions ranked by DFT": 17, "forms that DFT began to relax": 9}, "other_forms": [{"form": "[Zn(C₂H₈N₂)₃(H₂O)]²⁺", "spin": "singlet", "shape": "octahedral", "donors": {"amine N of C₂H₈N₂": 5, "H₂O": 1}, "free_energy_above_it_with_no_outer_waters_kJ_per_mol": {"ωB97M-V": 30.8, "PBE0-D3(BJ)": 28.2, "r²SCAN-D4": 24.5, "LC-ωPBE-D3(BJ)": 35.6}}], "B3LYP-D4_harmonic_wavenumbers_cm⁻¹": "51 53 65 80 81 102 135 164 166 186 196 197 236 236 271 276 277 286 392 392 409 448 466 467 496 497 538 591 592 603 865 867 867 880 881 881 955 956 956 989 989 995 1001 1003 1004 1064 1068 1068 1098 1099 1100 1114 1114 1118 1269 1269 1272 1299 1299 1300 1336 1336 1337 1386 1386 1387 1416 1416 1417 1456 1456 1457 1463 1464 1465 1587 1589 1589 1591 1592 1592 3038 3038 3038 3044 3044 3045 3089 3089 3089 3102 3102 3103 3487 3488 3488 3488 3489 3490 3563 3563 3563 3564 3564 3564", "B3LYP-D4_atoms_Å": "Zn 0.000 0.000 0.000; N 1.606 -0.428 -1.462; C 2.203 0.856 -1.868; C 2.348 1.766 -0.652; N 1.034 1.954 -0.011; H 1.256 -0.938 -2.275; H 2.313 -1.028 -1.031; H 1.529 1.327 -2.602; H 3.184 0.727 -2.354; H 3.020 1.294 0.083; H 2.806 2.721 -0.956; H 0.479 2.635 -0.534; H 1.141 2.334 0.930; N 1.142 -0.711 1.756; C 0.578 -2.009 2.168; C 0.263 -2.850 0.934; N -0.657 -2.111 0.051; H 2.127 -0.817 1.503; H 1.115 -0.043 2.528; H 1.256 -2.568 2.834; H -0.350 -1.814 2.727; H 1.191 -3.043 0.373; H -0.147 -3.825 1.245; H -0.675 -2.527 -0.882; H -1.614 -2.169 0.408; N -1.660 0.760 1.248; C -2.592 1.486 0.366; C -2.765 0.721 -0.942; N -1.452 0.525 -1.582; H -2.137 -0.024 1.699; H -1.328 1.365 2.001; H -2.161 2.478 0.159; H -3.577 1.643 0.837; H -3.194 -0.272 -0.735; H -3.473 1.259 -1.595; H -1.505 -0.195 -2.304; H -1.156 1.382 -2.053", "its_clusters_with_outer_waters": [{"hydrogen_bonds_given_to_the_outer_waters": 2, "hydrogen_bonds_taken_from_them": 0, "ωB97M-V_charge_on_them_e": 0.09, "B3LYP-D4_bonds_to_the_centre_Å": {"amine N of C₂H₈N₂": [2.19, 2.193, 2.207, 2.216, 2.219, 2.223]}, "ωB97M-V_chemical_potential_less_that_with_no_outer_waters_kJ_per_mol": 13.4}], "the_first_cluster's_B3LYP-D4_atoms_Å": "Zn 0.000 0.000 0.000; N 1.868 -0.759 -0.919; C 2.663 0.412 -1.327; C 2.591 1.487 -0.246; N 1.189 1.842 0.020; H 1.681 -1.368 -1.717; H 2.388 -1.322 -0.243; H 2.234 0.806 -2.261; H 3.716 0.155 -1.529; H 3.028 1.098 0.688; H 3.195 2.357 -0.553; H 0.842 2.500 -0.680; H 1.088 2.298 0.930; N 0.587 -0.456 2.091; C -0.253 -1.571 2.555; C -0.338 -2.634 1.465; N -0.855 -2.040 0.219; H 1.575 -0.714 2.133; H 0.478 0.365 2.687; H 0.126 -2.025 3.486; H -1.259 -1.174 2.767; H 0.671 -3.027 1.260; H -0.956 -3.478 1.814; H -0.634 -2.633 -0.582; H -1.874 -1.972 0.254; N -1.845 1.013 0.666; C -2.515 1.581 -0.515; C -2.385 0.628 -1.699; N -0.964 0.333 -1.938; H -2.457 0.344 1.137; H -1.643 1.743 1.347; H -2.020 2.531 -0.759; H -3.579 1.801 -0.327; H -2.901 -0.320 -1.477; H -2.873 1.072 -2.582; H -0.861 -0.459 -2.571; H -0.514 1.130 -2.397; O -3.322 3.481 2.454; H -2.588 3.842 1.894; H -3.891 2.995 1.838; O 1.176 -1.021 -4.651; H 0.611 -0.260 -4.937; H 1.772 -0.655 -3.982; O 0.284 2.749 -3.564; H -0.068 2.133 -4.253; H 1.216 2.504 -3.459; O -2.666 -0.824 -4.914; H -2.121 -1.512 -4.460; H -3.295 -0.517 -4.243; O -1.106 4.450 1.194; H -0.875 4.354 0.242; H -0.437 3.932 1.692; O -0.531 1.605 -8.073; H -0.507 2.564 -8.218; H 0.269 1.274 -8.512; O -1.726 1.834 4.001; H -1.860 0.911 3.737; H -2.382 2.353 3.473; O 0.536 2.875 2.838; H 1.029 3.381 3.500; H -0.229 2.477 3.325; O -0.886 -2.655 -3.858; H -0.887 -2.796 -2.900; H -0.071 -2.127 -4.047; O -0.325 4.540 -1.481; H 0.599 4.822 -1.298; H -0.243 3.873 -2.194; O -0.599 0.936 -5.390; H -1.412 0.392 -5.244; H -0.586 1.173 -6.347; O 2.275 5.269 -0.757; H 2.570 4.588 -0.132; H 2.924 5.230 -1.478"}], "notes_on_the_results": {"doubts": ["C₂H₈N₂: In a cluster with outer waters: It has an imaginary wavenumber of 102i cm⁻¹, which was counted as real, so it may not be a minimum."]}, "run_times": ["a search by a learned potential (OrbMol-v2, with a cheap continuum), with single points and forces by B3LYP-D4 in C-PCM water in PySCF, 2 runs (37 to 46 atoms): 592 to 1,200 s each on 16 vCPUs (AMD EPYC, Intel Xeon).", "relaxation of the likeliest forms by B3LYP-D4 in C-PCM water, in PySCF, 2 runs (34 to 40 atoms): 510 to 1,064 s each on 16 vCPUs (AMD EPYC).", "a search by a learned potential (OrbMol-v2, with a cheap continuum), with single points by B3LYP-D4 in C-PCM water in PySCF, 2 runs (3 to 12 atoms): 18 to 60 s each on 8 vCPUs (AMD EPYC).", "relaxation of the likeliest forms by B3LYP-D4 in C-PCM water, in PySCF, 2 runs (3 to 12 atoms): 17 to 76 s each on 4 vCPUs (AMD EPYC).", "vibrations by B3LYP-D4 in C-PCM water, in PySCF, 2 runs (3 to 12 atoms): 5 to 132 s each on 4 vCPUs (AMD EPYC).", "def2-TZVPD single points in PySCF, in four functionals in SMD water, and in ωB97M-V also in C-PCM and a vacuum, 9 runs (3 to 31 atoms): 11 to 1,316 s each on 4 vCPUs (AMD EPYC).", "vibrations by B3LYP-D4 in C-PCM water, in PySCF, 3 runs (25 to 31 atoms): 511 to 1,368 s each on 16 vCPUs (AMD EPYC).", "a search of outer waters by a learned potential (OrbMol-v2, with a cheap continuum), 6 runs (48 to 73 atoms): 456 to 2,403 s each on 32 vCPUs (AMD EPYC, Intel Xeon).", "relaxation with outer waters by B3LYP-D4 in C-PCM water, in PySCF, 2 runs (67 to 73 atoms): 992 to 1,513 s each on 32 vCPUs (Intel Xeon).", "def2-TZVPD single points in PySCF, in three functionals in SMD water, 3 runs (61 to 73 atoms): 826 to 1,227 s each on 32 vCPUs (AMD EPYC).", "relaxation with outer waters by B3LYP-D4 in C-PCM water, in PySCF, 4 runs (48 to 61 atoms): 734 to 1,336 s each on 16 vCPUs (AMD EPYC).", "vibrations with outer waters by B3LYP-D4 in C-PCM water, in PySCF, 12 runs (48 to 73 atoms): 1,394 to 6,020 s each on 32 vCPUs (AMD EPYC, Intel Xeon).", "def2-TZVPD single points in PySCF, in three functionals in SMD water, 3 runs (48 atoms): 549 to 678 s each on 16 vCPUs (AMD EPYC).", "def2-TZVPD single points in PySCF, in four functionals in SMD water, and in ωB97M-V also in C-PCM and a vacuum, 4 runs (37 to 40 atoms): 952 to 1,343 s each on 8 vCPUs (AMD EPYC, Intel Xeon).", "vibrations by B3LYP-D4 in C-PCM water, in PySCF, 2 runs (37 to 40 atoms): 1,268 to 1,737 s each on 32 vCPUs (AMD EPYC)."]}